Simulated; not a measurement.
{"formula": "VWRhPt", "space_group": "Pmmm", "property": "relaxed structure and formation energy", "method": {"name": "r²SCAN", "program": "dft", "known_error": "On alloys and other crystals with few anions or none in our tests, it missed measured formation enthalpies by 0.05 eV per atom and volumes by 1.5% on average. Its competing phases and elements may have used any of our builds. Put on one zero, their energies agreed within 0.13 meV per atom in nine of ten, but about one magnetic run in fifty ended in another state."}, "notes": ["A learned potential took the relaxation's first steps, and DFT finished it. No distortion of lower symmetry was looked for, except any that an order of spins or orbitals brings, so the crystal may be unstable against one.", "The values with spin–orbit coupling rest on a further run, with no atom moved. All the others leave it out.", "The hull is built from a list of measured and predicted phases of these elements, in the same method. Most of those were relaxed by a learned potential and then loosely by DFT, which in a few left the potential's cell as it was.", "In our tests the cohesive energies of 22 transition metals missed by 0.4 eV per atom on average, and a compound carries its elements' errors in proportion.", "The states at the Fermi level are averaged over about 0.1 eV.", "The formation energy is relative to bcc V, bcc W, fcc Rh and fcc Pt.", "Our list of phases has no other structure of this formula, so none was compared."], "structure": {"cell": {"a": 3.798, "b": 3.85, "c": 3.91}, "sites": [["V", "1a", 0, 0, 0], ["W", "1f", 0.5, 0.5, 0], ["Rh", "1g", 0, 0.5, 0.5], ["Pt", "1d", 0.5, 0, 0.5]], "relaxed_in": "r²SCAN", "before_relaxation": {"source": "a calculated one from the Alexandria database", "space_group": "Pmmm", "cell": {"a": 3.832, "b": 3.876, "c": 3.934}, "sites": [["V", "1a", 0, 0, 0], ["W", "1f", 0.5, 0.5, 0], ["Rh", "1g", 0, 0.5, 0.5], ["Pt", "1d", 0.5, 0, 0.5]]}}, "values": {"formation_energy_eV_per_atom": -0.373, "energy_above_hull_meV_per_atom": 66, "cohesive_energy_eV_per_atom": 6.31, "band_gap_eV": 0.0, "states_at_fermi_level_per_eV_per_atom": 0.5, "unenhanced_sommerfeld_coefficient_mJ_per_K2_per_mol_of_atoms": 1.17, "density_g_per_cm3": 15.47, "volume_Å3_per_atom": 14.29, "magnetic_order": "none", "list_of_orders": [{"order": "parallel spins (0.2 μB on V)", "energy_meV_per_magnetic_atom": -4.0}, {"order": "spins opposed in all of the V–V pairs at 3.92 Å (0.2 μB on V)", "energy_meV_per_magnetic_atom": -2.3}, {"order": "no moments", "energy_meV_per_magnetic_atom": 0}], "formation_energy_with_spin_orbit_eV_per_atom": -0.367, "band_gap_with_spin_orbit_eV": 0.0, "states_at_fermi_level_with_spin_orbit_per_eV_per_atom": 0.51, "dimensions_of_bonding": 3, "is_polar": false, "nearest_neighbours_Å": {"Rh–Pt": 2.7, "V–W": 2.7}, "neighbours": {"V": "4 W at 2.70 Å, 4 Pt at 2.73 Å and 4 Rh at 2.74 Å [cuboctahedron]", "W": "4 V at 2.70 Å, 4 Rh at 2.73 Å and 4 Pt at 2.74 Å [cuboctahedron]", "Rh": "4 Pt at 2.70 Å, 4 W at 2.73 Å and 4 V at 2.74 Å [cuboctahedron]", "Pt": "4 Rh at 2.70 Å, 4 V at 2.73 Å and 4 W at 2.74 Å [cuboctahedron]"}, "shortest_distances_of_other_pairs_Å": {"V–V": 3.8, "W–W": 3.8, "Rh–Rh": 3.8, "Pt–Pt": 3.8}, "lowest_mixture_of_other_formulas": [{"formula": "VPt", "space_group": "Pmma", "share_of_atoms": 0.5, "formation_energy_eV_per_atom": -0.678, "structure_is_from": "the Materials Project"}, {"formula": "WRh2", "space_group": "Pnma", "share_of_atoms": 0.375, "formation_energy_eV_per_atom": -0.264, "structure_is_from": "Alexandria"}, {"formula": "W", "share_of_atoms": 0.125}], "energy_above_that_mixture_meV_per_atom": 66}, "notes_on_the_results": {"notes": ["This is the lowest state found from 11 collinear starts. The list's distances and energies, per V, are from rougher runs with fewer k-points, on the structure relaxed from parallel spins. With the two compared states relaxed and with the full k-points, the lowest of them loses its moments."]}, "run_times": {"relaxation_and_ground_state": ["The learned potential PET-OMat, first guess at the structure, which DFT may not use (4 atoms): 10 s on 4 vCPUs (AMD EPYC).", "r²SCAN single point, 18 runs: from 6 s (4 atoms, 588 k-points, light settings) to 26 s (8 atoms, 7×7×7 k-mesh, spin-polarised, light settings) on 4 vCPUs (AMD EPYC), summing to 3.4 min.", "r²SCAN single point, 3 runs (spin-polarised): from 13 s (16 atoms, 160 k-points, light settings) to 31 s (8 atoms, 1,728 k-points) on 16 vCPUs (AMD EPYC), summing to 70 s.", "r²SCAN relaxation, 6 runs: from 6 s (4 atoms, 640 k-points, spin-polarised, 5 steps) to 27 s (4 atoms, 3,456 k-points, spin-polarised, 5 steps) on 16 vCPUs (AMD EPYC), summing to 1.7 min.", "r²SCAN single point with band energies (4 atoms, 700 k-points, bands at 559 k-points): 11 s on 4 vCPUs (AMD EPYC).", "r²SCAN single point with density of states (4 atoms, 2,662 k-points): 17 s on 4 vCPUs (AMD EPYC).", "r²SCAN+SOC single point with density of states (4 atoms, 2,662 k-points): 26 s on 16 vCPUs (AMD EPYC).", "Together these used 69 vCPU-minutes."]}}